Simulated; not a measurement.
{"formula": "AgHg2AlTe4", "space_group": "I-42m", "property": "dielectric response", "method": {"name": "r²SCAN perturbation theory for the field, and r²SCAN+rVV10 finite displacements for the vibrations, at 0 K", "program": "dft"}, "notes": ["In our tests on crystals that have gaps under 1.5 eV and no Pb or Bi, the electronic permittivity was up to 40% off.", "The indices and the reflectance, at normal incidence, hold well below the gap and above the vibrations, and the polarisability is by Clausius and Mossotti's relation. A single permittivity is a mean over directions, and the single index and the reflectance follow from the mean electronic permittivity. The principal indices are listed lowest first, and the birefringence is their spread.", "Tensors have x along a and y in the plane of a and b, and a Born tensor is that of the atom at its site's listed position, with a row for each direction of the field.", "The listed frequencies are harmonic, at Γ and transverse, with each degenerate set given once. Stability away from Γ wasn't calculated.", "The static permittivity is for a cell that keeps its shape, so it leaves out any part from a piezoelectric strain.", "The remaining notes are on the crystal's structure and ground state.", "The ground state's two gaps alone don't show whether spin–orbit coupling has inverted the bands.", "r²SCAN+rVV10 puts Cu's and Ag's filled d levels too high, so such a compound's gap is typically 0.6 to 1.1 eV too narrow, and can close.", "With spin–orbit coupling a gap in r²SCAN+rVV10 is usually too narrow, unless the bands are inverted, so it needn't be nearer the real one than the gap without."], "caution": "Some of these results are doubtful; see the notes after them.", "structure": {"cell": {"a": 6.433, "c": 12.531}, "sites": [["Ag", "2a", 0, 0, 0], ["Hg", "4d", 0, 0.5, 0.25], ["Al", "2b", 0, 0, 0.5], ["Te", "8i", 0.2401, 0.2401, 0.3834]], "relaxed_in": "r²SCAN+rVV10", "starting_structure": "a calculated one from the Alexandria database"}, "values": {"static_permittivity": 17.2, "electronic_permittivity": 10.5, "ionic_permittivity": 6.67, "refractive_index": 3.24, "principal_refractive_indices": [3.24, 3.241, 3.241], "birefringence": 0.001, "reflectance_below_the_gap": 0.279, "electronic_polarisability_Å3_per_formula_unit": 47.1, "static_permittivity_tensor": [[18.5, 0, 0], [0, 18.5, 0], [0, 0, 14.5]], "electronic_permittivity_tensor": [[10.5, 0, 0], [0, 10.5, 0], [0, 0, 10.5]], "born_charges_e": [{"site": "Ag", "mean": 1.17, "tensor": [[1.26, 0, 0], [0, 1.26, 0], [0, 0, 0.97]]}, {"site": "Hg", "mean": 2.88, "tensor": [[2.9, 0.04, 0], [-0.04, 2.9, 0], [0, 0, 2.83]]}, {"site": "Al", "mean": 2.42, "tensor": [[2.28, 0, 0], [0, 2.28, 0], [0, 0, 2.7]]}, {"site": "Te", "mean": -2.34, "tensor": [[-2.34, 0.2, 0.49], [0.2, -2.34, 0.49], [0.52, 0.52, -2.34]]}], "infrared_active_frequencies_cm-1": [20, 41, 54, 100, 104, 129, 130, 137, 291, 301], "permittivity_that_each_adds": [2.13, 0.93, 0.0, 1.18, 0.94, 0.72, 0.13, 0.0, 0.26, 0.37], "other_optical_frequencies_cm-1": [24, 122, 124, 141, 149], "highest_polar_longitudinal_frequency_cm-1": 309}, "ground_state": {"method": "r²SCAN+rVV10", "program": "dft", "energy_above_hull_meV_per_atom": 2, "magnetic_order": "none"}, "notes_on_the_results": {"notes": ["The least direct gap is only 0.54 eV in r²SCAN, whose gaps are usually too narrow, so the electronic permittivity and the figures that follow from it may be too large. In our tests r²SCAN's ε∞ was 7% above measurement in GaAs, but 29% in Cu₂O, whose band edge has d states.", "Of the 6.67 that the ions add to the mean permittivity, 2.13 comes from the vibration at 20 cm⁻¹ (kinetic energy 36% Hg, 34% Te and 29% Ag), 1.18 from that at 100 cm⁻¹ (36% Ag, 31% Te and 30% Hg) and 0.94 from that at 104 cm⁻¹ (57% Hg and 40% Te). The polar vibrations' mean frequency, weighted by what each adds and taken over inverse squares, is 33 cm⁻¹.", "The lowest optical vibration's kinetic energy is 36% Hg, 34% Te and 29% Ag, and the highest one's 88% Al and 12% Te.", "Spin–orbit coupling may invert the bands, and these values, which leave it out, could then be far off."], "on_the_method": {"known_error": "In our tests against measurements, in r²SCAN, electronic permittivities over 5, in transition metals' compounds, were typically 16% too high (12 crystals), and static ones under 20 in those compounds were 13% off (10, mostly measured at room temperature)."}}, "run_times": {"this_property": ["r²SCAN+rVV10 finite-difference Γ-point phonons with their ground state, 2 runs (8 atoms): 58 s (147 k-points) and 3.7 min (600 k-points) on 16 vCPUs (AMD EPYC).", "r²SCAN DFPT permittivity and Born charges with their ground state (8 atoms, 147 k-points, 147-point k-mesh for the density and further k-points of its own for the field's response): 45 s on 16 vCPUs (AMD EPYC).", "Together these used 87 vCPU-minutes."]}}